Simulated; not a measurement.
{"formula": "CePuPBr2", "space_group": "P3m1", "property": "band gap", "method": {"name": "HSE06, without phonons or spin–orbit coupling", "program": "dft", "known_error": "In our tests HSE06 left no gap in two magnets that are measured to have one of about 1 eV or more."}, "notes": ["The calculation keeps the crystal's symmetry, so it could miss a gap that needs orbitals or charges to order, or atoms to pair.", "The remaining notes are on the crystal's structure and ground state.", "r²SCAN leaves the 4f electron of trivalent Ce at the Fermi level, which can make an insulator a metal. A partly filled 4f shell has several states in r²SCAN, and a calculation can end in one that is up to 0.1 eV per atom above the lowest.", "A partly filled 5f shell has several states in r²SCAN, and a calculation can end in one that is up to 0.1 eV per atom above the lowest, with another gap and another ranking of the magnetic orders. In our tests, r²SCAN's volumes for metals with moments on plutonium ran from 6% too small to 10% too large.", "The ground state's moments on plutonium are the spins alone, without the orbital moments that spin–orbit coupling brings. The real moments on plutonium, and their order, may be quite different, and in many such metals they vanish.", "DFT can miss strong correlation in the 5f bands of plutonium, so the real states at the Fermi level may be quite different.", "Without a U, r²SCAN+rVV10 can turn an insulating oxide or halide with moments into a metal.", "r²SCAN+rVV10 can give a metal moments that are too large, or that the real one lacks, and can choose the wrong order."], "caution": "Some of these results are doubtful; see the notes after them.", "values": {"band_gap_eV": 0.0}, "structure": {"cell": {"a": 4.104, "c": 10.025}, "sites": [["Ce", "1a", 0, 0, 0], ["Pu", "1b", "1/3", "2/3", 0.3222], ["P", "1c", "2/3", "1/3", 0.1643], ["Br", "1a", 0, 0, 0.505], ["Br", "1b", "1/3", "2/3", 0.8127]], "relaxed_in": "r²SCAN+rVV10", "starting_structure": "a calculated one from the Open Quantum Materials Database"}, "ground_state": {"method": "r²SCAN+rVV10", "program": "dft", "energy_above_hull_meV_per_atom": 0, "band_gap_eV": 0.0, "band_gap_with_spin_orbit_eV": 0.0, "magnetic_order": "ferrimagnetic", "kind_of_order_is_decided_in_this_method": false}, "notes_on_the_results": {"notes": ["Neither spin has a gap at the Fermi level in HSE06.", "HSE06's state is the lower of two that were found with the d or f orbitals filled differently, by 60 meV per atom.", "The remaining notes are on the crystal's structure and ground state.", "The magnetic order is undecided, since the states that were compared may fill their orbitals differently.", "An earlier run with moments ended about 31 meV per atom below the ground state that is given, in a state of the electrons that the final runs didn't find again. So the crystal's energy is probably too high by about that, and the differences between its magnetic orders are in doubt.", "Spin–orbit coupling takes the ground state's density of states at the Fermi level from 0.46 to 0.69 per eV per atom. So large a change may come from a sharp peak, and is then unreliable."]}, "run_times": {"this_property": ["HSE06 single point with band energies, 4 runs (5 atoms, 144 k-points, bands at 4 k-points, spin-polarised): 8.4 min to 2.5 h each on 16 vCPUs (Intel Xeon), summing to 3.2 h.", "PBEsol+U single point, 3 runs (5 atoms, 36 k-points, spin-polarised): 23 to 39 s each on 4 vCPUs (Intel Xeon), summing to 91 s.", "PBEsol+U search for the lowest filling of the orbitals (5 atoms, 36 k-points, spin-polarised, light settings): 5.5 min on 4 vCPUs (Intel Xeon).", "Together these used 52 vCPU-hours."]}}